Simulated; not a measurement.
{"formula": "Y2Pt2Al", "space_group": "C2/c", "property": "relaxed structure and formation energy", "method": {"name": "r²SCAN", "program": "our DFT code", "known_error": "On alloys and other crystals with few anions or none in our tests, it missed measured formation enthalpies by 0.05 eV per atom and volumes by 1.5% on average. Its competing phases and elements may have used any of our builds. Put on one zero, their energies agreed within 0.13 meV per atom in nine of ten, but about one magnetic run in fifty ended in another state."}, "notes": ["A learned potential took the relaxation's first steps, and DFT finished it. No distortion of lower symmetry was looked for, except any that an order of spins or orbitals brings, so the crystal may be unstable against one.", "The values with spin–orbit coupling rest on a further run, with no atom moved. All the others leave it out. In our tests on six compounds, our DFT code and VASP differed by 0.01 eV per atom on average in the coupling's effect on the formation energy.", "The hull is built from a list of measured and predicted phases of these elements, in the same method. Most of those were relaxed by a learned potential and then loosely by DFT, which in a few left the potential's cell as it was.", "In our tests the cohesive energies of 22 transition metals missed by 0.4 eV per atom on average, and a compound carries its elements' errors in proportion.", "The states at the Fermi level are averaged over about 0.1 eV.", "The formation energy is relative to hcp Y (ferromagnetic in r²SCAN, unlike the real metal; the moments lower that metal by about 40 meV per Y atom), fcc Pt and fcc Al.", "Our list of phases has no other structure of this formula, so none was compared."], "structure": {"cell": {"a": 9.785, "b": 5.553, "c": 7.873, "beta": 103.82}, "sites": [["Y", "8f", 0.1505, 0.1425, 0.1507], ["Pt", "8f", 0.1298, 0.3661, 0.5021], ["Al", "4e", 0, 0.6427, 0.25]], "relaxed_in": "r²SCAN", "before_relaxation": {"source": "a calculated one from the Alexandria database", "space_group": "C2/c", "cell": {"a": 9.818, "b": 5.587, "c": 7.894, "beta": 103.81}, "sites": [["Y", "8f", 0.1505, 0.1407, 0.1508], ["Pt", "8f", 0.1299, 0.3671, 0.5018], ["Al", "4e", 0, 0.6462, 0.25]]}}, "values": {"formation_energy_eV_per_atom": -1.23, "energy_above_hull_meV_per_atom": 55, "cohesive_energy_eV_per_atom": 5.87, "band_gap_eV": 0.0, "states_at_fermi_level_per_eV_per_atom": 0.66, "unenhanced_sommerfeld_coefficient_mJ_per_K2_per_mol_of_atoms": 1.57, "density_g_per_cm3": 9.51, "volume_Å3_per_atom": 20.77, "magnetic_order": "none", "formation_energy_with_spin_orbit_eV_per_atom": -1.218, "band_gap_with_spin_orbit_eV": 0.0, "states_at_fermi_level_with_spin_orbit_per_eV_per_atom": 0.69, "dimensions_of_bonding": 3, "is_polar": false, "nearest_neighbours_Å": {"Pt–Al": 2.57, "Y–Pt": 2.96}, "neighbours": {"Y": "6 Pt at 2.96 to 3.11 Å, 4 Al (3 at 3.32 and 1 at 3.36 Å) and 5 Y at 3.53 to 3.67 Å", "Pt": "2 Al at 2.57 and 2.59 Å, 2 Pt at 2.69 and 2.94 Å and 6 Y at 2.96 to 3.11 Å", "Al": "4 Pt (2 at 2.57 and 2 at 2.59 Å) and 8 Y (6 at 3.32 and 2 at 3.36 Å) [distorted icosahedron]"}, "lowest_mixture_of_other_formulas": [{"formula": "YPtAl", "space_group": "Pnma", "share_of_atoms": 0.6, "formation_energy_eV_per_atom": -1.241, "structure_is_from": "the Materials Project"}, {"formula": "YPt", "space_group": "Pnma", "share_of_atoms": 0.4, "formation_energy_eV_per_atom": -1.351, "structure_is_from": "the Materials Project"}], "energy_above_that_mixture_meV_per_atom": 55}, "notes_on_the_results": {"notes": ["No lower state came from starting with parallel or opposed spins."]}, "run_times": {"relaxation_and_ground_state": ["The learned potential PET-MAD, first guess at the structure, which DFT may not use (10 atoms): 10 s on 4 vCPUs (Intel Xeon).", "Our DFT code, r²SCAN single point, 2 runs (10 atoms): 14 s (192 k-points, light settings) and 18 s (48 k-points, spin-polarised) on 4 vCPUs (AMD EPYC).", "Our DFT code, r²SCAN single point, 9 runs: from 8 s (10 atoms, 192 k-points, spin-polarised, light settings) to 21 s (20 atoms, 96 k-points, spin-polarised, light settings) on 16 vCPUs (AMD EPYC), summing to 1.8 min.", "Our DFT code, r²SCAN relaxation (10 atoms, 200 k-points, 6 steps): 12 s on 16 vCPUs (AMD EPYC).", "Our DFT code, r²SCAN single point with band energies (10 atoms, 200 k-points, bands at 297 k-points): 16 s on 16 vCPUs (AMD EPYC).", "Our DFT code, r²SCAN single point with density of states (10 atoms, 108 k-points, 864-point k-mesh for the density of states): 10 s on 16 vCPUs (AMD EPYC).", "Our DFT code, r²SCAN+SOC single point with density of states (10 atoms, 108 k-points, 864-point k-mesh for the density of states): 44 s on 16 vCPUs (AMD EPYC).", "Together these used 54 vCPU-minutes."]}}